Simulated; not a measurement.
{"material": "monolayer h-BN on W(110)", "family": "monolayer boron nitride on conductors", "design": {"channel": "h-BN", "contact": "W", "face": null}, "system": "monolayer h-BN on W(110)", "channel": "h-BN", "contact": "W", "contact_structure": "bcc", "contact_face": "(110)", "method": "One unstrained sheet on a slab of the contact, relaxed in r²SCAN+rVV10 by our DFT code, with 0.1 eV of Gaussian smearing, from a structure that the learned potential PET-MAD had chosen and relaxed. The Fermi level and the electrostatic potential are from r²SCAN+rVV10 single points in our DFT code. The work of separation is from r²SCAN+rVV10 single points on the whole and its two parts, in our DFT code. The free sheet's HSE06 band edges, from our DFT code, with corrections for spin–orbit coupling and the k-mesh from r²SCAN+rVV10 in VASP 6.6.1 (our patched build), are placed by the electrostatic potential at the sheet's innermost atoms. The values are the cells' weighted mean.", "check_against_measurements": {"summary": "Against published spectra on nine clean conductors (graphite, and faces of Cu, Ni, Pt, Ir, Rh and Ru, such as those of Fernandez et al.), the hole barriers were all too low, by 0.49 eV on average. The change from one contact to another was 0.40 eV off (root mean square), against 0.93 for predicting no change, or 0.39 against 0.52 without Ni. Rh counts at the upper of its two bands, and Ru at an upper band that was read by eye from a figure of Brugger et al. (2008). With the value that they state, the change is 1.14 eV off, against 1.44. A tenth measured contact gave no result. The other properties, the metallic compounds and the layered conductors but graphite weren't compared. These figures are from single relaxations, with no second start close to the contact.", "properties": {"hole barrier": {"bar": "missed, with an error in a change of 1.14 eV if Ru counts at its source's own value, against a bar of 0.40 and 1.44 for predicting no change, though the least resolved change rests on the 0.40 eV that its upper band gives", "least_change_taken_as_resolved": "0.4 eV"}}}, "known_limit": "A grown sheet's large moiré, with its tightly and loosely bound regions, isn't represented. Free h-BN's calculated conduction edge lies at Γ and near the vacuum level, so it is probably a diffuse state outside the sheet, which a contact would move. It was shifted rigidly all the same. The barrier to the sheet's own band at K is about 0.5 eV higher. The relaxation finds one minimum, from a learned potential's choice, though the sheet may have both a close one and a distant one.", "limits": "This is an ideal, clean and static contact to an undoped sheet, unlike a metal that is evaporated straight onto one. The free sheet's edges are moved rigidly, which leaves out the contact's screening of the gap and the mixing of their states. Barriers read from transistors can be far lower. Only pure Fe, Co and Ni have spin, and no charge density wave is looked for, though a contact's free top layer can relax into one. The sheet can shift one thin slab's work function by up to about 0.3 eV.", "caution": "Some of these results are doubtful; see the notes after them.", "definitions": "The electron barrier is the sheet's conduction edge less the Fermi level, and the hole barrier the Fermi level less its valence edge. The spacing is between the two facing planes of atoms. The work of separation parts the two without letting either relax.", "free_sheet": {"structure": "honeycomb", "lattice_A": [2.499, 2.499], "ionisation_energy_eV": 6.576, "electron_affinity_eV": 0.955}, "values": {"electron_barrier_eV": 2.213, "hole_barrier_eV": 3.408, "work_function_of_slab_underside_eV": 5.077, "vacuum_level_change_on_adding_sheet_eV": -1.255, "rigid_work_of_separation_J_per_m2": 1.886, "spacing_between_outer_planes_A": 2.525}, "cells": [{"contact_thickness": "4 planes", "contact_strains": [0.0165, -0.0317], "area_A2": 48.69, "weight": 0.5, "values": {"electron_barrier_eV": 2.213, "hole_barrier_eV": 3.408, "work_function_of_slab_underside_eV": 5.091, "vacuum_level_change_on_adding_sheet_eV": -1.264, "rigid_work_of_separation_J_per_m2": 1.884, "spacing_between_outer_planes_A": 2.523}, "largest_force_eV_per_A": 0.027, "structure_from_learned_potential": {"cell_A": [[0.0, 4.329, 0.0], [-11.247, -2.165, 0.0], [0.0, 0.0, 23.888]], "symbols": ["B", "N", "B", "N", "B", "N", "B", "N", "B", "N", "B", "N", "B", "N", "B", "N", "B", "N", "W", "W", "W", "W", "W", "W", "W", "W", "W", "W", "W", "W", "W", "W", "W", "W", "W", "W", "W", "W", "W", "W", "W", "W", "W", "W", "W", "W"], "positions_A": [[-20.891, 2.882, 16.81], [-20.89, 4.323, 16.888], [-18.473, 2.871, 16.191], [-18.501, 4.324, 16.118], [-19.668, 5.048, 16.602], [-19.641, 6.487, 16.681], [-15.921, 2.875, 15.647], [-15.923, 4.333, 15.822], [-17.238, 5.034, 15.738], [-17.223, 6.496, 15.895], [-13.296, 2.87, 15.734], [-13.31, 4.331, 15.896], [-14.614, 5.04, 15.646], [-14.61, 6.497, 15.822], [-10.867, 2.883, 16.604], [-10.894, 4.322, 16.686], [-12.061, 5.034, 16.189], [-12.032, 6.487, 16.116], [-0.054, 0.005, 13.71], [-1.653, 2.166, 13.66], [-3.232, 0.01, 13.611], [-4.8, 2.174, 13.61], [-6.379, -0.0, 13.656], [-7.98, 2.17, 13.705], [-9.642, 0.011, 13.568], [-9.641, 2.165, 11.427], [0.0, 2.165, 11.427], [-1.607, 0.0, 11.427], [-3.214, 2.165, 11.427], [-4.82, 0.0, 11.427], [-6.427, 2.165, 11.427], [-8.034, 0.0, 11.427], [-8.034, 2.165, 9.173], [-9.641, 0.0, 9.173], [0.0, 4.329, 9.173], [-1.607, 2.165, 9.173], [-3.214, 0.0, 9.173], [-4.82, 2.165, 9.173], [-6.427, 0.0, 9.173], [-6.427, 2.165, 7.0], [-8.034, 0.0, 7.0], [-9.641, 2.165, 7.0], [0.0, 2.165, 7.0], [-1.607, 0.0, 7.0], [-3.214, 2.165, 7.0], [-4.82, 0.0, 7.0]]}, "structure_after_dft": {"cell_A": [[0.0, 4.329, 0.0], [-11.247, -2.165, 0.0], [0.0, 0.0, 23.888]], "symbols": ["B", "N", "B", "N", "B", "N", "B", "N", "B", "N", "B", "N", "B", "N", "B", "N", "B", "N", "W", "W", "W", "W", "W", "W", "W", "W", "W", "W", "W", "W", "W", "W", "W", "W", "W", "W", "W", "W", "W", "W", "W", "W", "W", "W", "W", "W"], "positions_A": [[-20.885, 2.897, 16.836], [-20.886, 4.335, 16.925], [-18.487, 2.887, 16.177], [-18.511, 4.342, 16.113], [-19.672, 5.064, 16.618], [-19.638, 6.501, 16.71], [-15.921, 2.883, 15.651], [-15.922, 4.343, 15.824], [-17.244, 5.049, 15.736], [-17.23, 6.513, 15.895], [-13.28, 2.884, 15.734], [-13.294, 4.348, 15.894], [-14.604, 5.047, 15.649], [-14.602, 6.508, 15.824], [-10.851, 2.9, 16.615], [-10.885, 4.336, 16.705], [-12.036, 5.051, 16.173], [-12.013, 6.506, 16.109], [-0.051, -0.025, 13.706], [-1.648, 2.14, 13.662], [-3.231, -0.021, 13.622], [-4.803, 2.144, 13.622], [-6.386, -0.024, 13.662], [-7.984, 2.139, 13.706], [-9.641, -0.02, 13.6], [-9.641, 2.165, 11.432], [0.0, 2.165, 11.432], [-1.607, 0.0, 11.432], [-3.214, 2.165, 11.432], [-4.82, 0.0, 11.432], [-6.427, 2.165, 11.432], [-8.034, 0.0, 11.432], [-8.034, 2.165, 9.171], [-9.641, 0.0, 9.171], [0.0, 4.329, 9.171], [-1.607, 2.165, 9.171], [-3.214, 0.0, 9.171], [-4.82, 2.165, 9.171], [-6.427, 0.0, 9.171], [-6.427, 2.165, 6.983], [-8.034, 0.0, 6.983], [-9.641, 2.165, 6.983], [0.0, 2.165, 6.983], [-1.607, 0.0, 6.983], [-3.214, 2.165, 6.983], [-4.82, 0.0, 6.983]]}}, {"contact_thickness": "5 planes", "contact_strains": [0.0165, -0.0317], "area_A2": 48.69, "weight": 0.5, "values": {"electron_barrier_eV": 2.213, "hole_barrier_eV": 3.408, "work_function_of_slab_underside_eV": 5.063, "vacuum_level_change_on_adding_sheet_eV": -1.246, "rigid_work_of_separation_J_per_m2": 1.889, "spacing_between_outer_planes_A": 2.527}, "largest_force_eV_per_A": 0.022, "structure_from_learned_potential": {"cell_A": [[0.0, 4.329, 0.0], [-11.247, -2.165, 0.0], [0.0, 0.0, 26.152]], "symbols": ["B", "N", "B", "N", "B", "N", "B", "N", "B", "N", "B", "N", "B", "N", "B", "N", "B", "N", "W", "W", "W", "W", "W", "W", "W", "W", "W", "W", "W", "W", "W", "W", "W", "W", "W", "W", "W", "W", "W", "W", "W", "W", "W", "W", "W", "W", "W", "W", "W", "W", "W", "W", "W"], "positions_A": [[-10.081, 2.87, 17.999], [-10.096, 4.332, 18.16], [-7.652, 2.883, 18.868], [-7.679, 4.322, 18.95], [-8.846, 5.034, 18.452], [-8.817, 6.488, 18.379], [-5.206, 2.883, 18.866], [-5.18, 4.323, 18.946], [-6.429, 5.046, 19.074], [-6.428, 6.487, 19.152], [-2.776, 2.87, 18.005], [-2.761, 4.332, 18.16], [-4.012, 5.035, 18.455], [-4.039, 6.488, 18.383], [-0.152, 2.875, 17.91], [-0.148, 4.333, 18.086], [-1.46, 5.04, 17.91], [-1.461, 6.498, 18.087], [-0.018, 0.01, 15.874], [-1.586, 2.174, 15.874], [-3.165, 0.0, 15.92], [-4.766, 2.17, 15.968], [-6.429, 0.011, 15.829], [-8.089, 2.17, 15.974], [-9.687, 0.002, 15.924], [-9.641, 2.165, 13.691], [0.0, 2.165, 13.691], [-1.607, 0.0, 13.691], [-3.214, 2.165, 13.691], [-4.82, 0.0, 13.691], [-6.427, 2.165, 13.691], [-8.034, 0.0, 13.691], [-8.034, 2.165, 11.426], [-9.641, 0.0, 11.426], [0.0, 4.329, 11.426], [-1.607, 2.165, 11.426], [-3.214, 0.0, 11.426], [-4.82, 2.165, 11.426], [-6.427, 0.0, 11.426], [-6.427, 2.165, 9.174], [-8.034, 0.0, 9.174], [-9.641, 2.165, 9.174], [0.0, 2.165, 9.174], [-1.607, 0.0, 9.174], [-3.214, 2.165, 9.174], [-4.82, 0.0, 9.174], [-4.82, 2.165, 7.0], [-6.427, 0.0, 7.0], [-8.034, 2.165, 7.0], [-9.641, 0.0, 7.0], [0.0, 0.0, 7.0], [-1.607, 2.165, 7.0], [-3.214, 0.0, 7.0]]}, "structure_after_dft": {"cell_A": [[0.0, 4.329, 0.0], [-11.247, -2.165, 0.0], [0.0, 0.0, 26.152]], "symbols": ["B", "N", "B", "N", "B", "N", "B", "N", "B", "N", "B", "N", "B", "N", "B", "N", "B", "N", "W", "W", "W", "W", "W", "W", "W", "W", "W", "W", "W", "W", "W", "W", "W", "W", "W", "W", "W", "W", "W", "W", "W", "W", "W", "W", "W", "W", "W", "W", "W", "W", "W", "W", "W"], "positions_A": [[-10.07, 2.884, 17.997], [-10.083, 4.348, 18.156], [-7.641, 2.899, 18.878], [-7.674, 4.336, 18.967], [-8.827, 5.051, 18.44], [-8.802, 6.506, 18.373], [-5.212, 2.899, 18.881], [-5.179, 4.336, 18.97], [-6.426, 5.062, 19.097], [-6.427, 6.5, 19.185], [-2.783, 2.884, 17.998], [-2.77, 4.349, 18.158], [-4.025, 5.051, 18.444], [-4.051, 6.506, 18.376], [-0.145, 2.883, 17.912], [-0.144, 4.344, 18.088], [-1.461, 5.048, 17.913], [-1.462, 6.508, 18.088], [-0.019, -0.019, 15.884], [-1.589, 2.147, 15.884], [-3.171, -0.022, 15.922], [-4.769, 2.143, 15.961], [-6.427, -0.016, 15.857], [-8.087, 2.142, 15.963], [-9.684, -0.021, 15.921], [-9.641, 2.165, 13.69], [0.0, 2.165, 13.69], [-1.607, 0.0, 13.69], [-3.214, 2.165, 13.69], [-4.82, 0.0, 13.69], [-6.427, 2.165, 13.69], [-8.034, 0.0, 13.69], [-8.034, 2.165, 11.435], [-9.641, 0.0, 11.435], [0.0, 4.329, 11.435], [-1.607, 2.165, 11.435], [-3.214, 0.0, 11.435], [-4.82, 2.165, 11.435], [-6.427, 0.0, 11.435], [-6.427, 2.165, 9.175], [-8.034, 0.0, 9.175], [-9.641, 2.165, 9.175], [0.0, 2.165, 9.175], [-1.607, 0.0, 9.175], [-3.214, 2.165, 9.175], [-4.82, 0.0, 9.175], [-4.82, 2.165, 6.987], [-6.427, 0.0, 6.987], [-8.034, 2.165, 6.987], [-9.641, 0.0, 6.987], [0.0, 0.0, 6.987], [-1.607, 2.165, 6.987], [-3.214, 0.0, 6.987]]}}], "notes_on_the_results": {"notes": ["in the first cell, the atoms of the sheet's lowest plane lie from 2.00 to 3.27 Å over the contact's top plane, and the barriers are means over places that differ by up to 0.60 eV", "in the second cell, the atoms of the sheet's lowest plane lie from 2.00 to 3.27 Å over the contact's top plane, and the barriers are means over places that differ by up to 0.57 eV", "the sheet is chemically bound, by over 1 J/m², so mixed states may lie in its gap, and the barriers only say where the free sheet's edges would lie"]}, "run_times": ["starting structure from the learned potential PET-MAD, 2 runs (46 to 53 atoms): 58 to 94 s each on 16 vCPUs (AMD EPYC).", "r²SCAN+rVV10 relaxation in our DFT code, 2 runs (46 to 53 atoms): 113 to 172 s each on 16 vCPUs (AMD EPYC).", "r²SCAN+rVV10 single point in our DFT code, 2 runs (46 to 53 atoms): 68 to 97 s each on 16 vCPUs (AMD EPYC).", "r²SCAN+rVV10 single points on the whole and its two parts in our DFT code, 2 runs (46 to 53 atoms): 66 to 121 s each on 16 vCPUs (AMD EPYC)."]}